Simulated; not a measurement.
{"material": "amorphous Mg₀.₉Hf₀.₁O₀.₉₄N₀.₁ on GaN", "family": "amorphous insulators on GaN and silicon carbide", "design": {"channel": "GaN", "host": "Mg", "guest": "Hf", "share": 0.1, "nitrogen": 0.1}, "what": "one cell of amorphous Mg₀.₉Hf₀.₁O₀.₉₄N₀.₁", "formula": "Hf6Mg56N6O59", "method": "Quenched from the melt with the learned potential PET-MAD, which also gave the vibrations, and relaxed with its cell in r²SCAN (our DFT code). The gap with vibrations is from one snapshot, so its difference from the gap at rest is noisy. A gap is at Γ. It passes over one filled level for every 20 anions, and up to as many empty ones that are spread over fewer than ten atoms. The optical permittivity is from r²SCAN in VASP.", "check_against_measurements": {"summary": "Barriers for holes were compared with 18 photoemission values from three groups, mostly of simple oxides on GaN. A change of insulator within one group's values was 0.63 eV off, against 1.03 eV for predicting no change, but among the metal oxides alone it was hardly better than predicting no change. Barriers for electrons failed the same check (1.6 eV off, no better than no change), and oxynitrides, the interface's own dipole and the other properties are unchecked.", "properties": {"barrier for holes": {"bar": "missed, with an error in a change of 0.63 eV, where 0.5 was allowed and predicting no change gives 1.03", "least_change_taken_as_resolved": "0.65 eV"}}, "failed": {"barrier for electrons": "an error in a change of 1.63 eV, against a bar of 0.50 and 1.60 for predicting no change"}}, "known_limit": "Against 12 measured cases on GaN and SiC, ten of this method's conduction edges were within about 0.8 eV, as often high as low. MgO's was about 3 eV too low, and that of an oxide of Al and Ti 1.5 eV too high. So a change in the barrier for electrons between insulators was no better than predicting none.", "caveats": ["By our own rule, a cell is partly crystallised if its cations' strongest Bragg peak is over half a perfect crystal's. Glassy ones have 0.15 to 0.4 of it, and some lie between.", "The hybrid's gaps of these glasses can miss those of real films by about 2 eV either way. Silica's is 9.9 eV against a measured 8.9 (Afanas'ev and Stesmans, 2000), and MgO's barriers on GaN are 2.3 eV for holes and 0.1 for electrons, against a measured 1.2 and 2.8 (Supardan and colleagues, 2019)."], "quench_ps": 14.7, "partly_crystallised": false, "density_g_cm3": 3.859, "optical_permittivity_zz": 3.263, "gap_ev": {"r2scan": 2.869, "hse06": 3.665, "dielectric_dependent_pbe0": 4.861, "dielectric_dependent_pbe0_with_vibrations": 4.784}, "cations": {"Hf": {"anions_around": 5.833, "median_bond_angstrom": 2.111}, "Mg": {"anions_around": 4.464, "median_bond_angstrom": 2.033}}, "largest_force_left_ev_angstrom": 0.041, "structure_from_learned_potential": {"lattice_angstrom": [[11.435, 0.0, 0.0], [0.0, 11.435, 0.0], [0.0, 0.0, 11.435]], "sites_fractional": [["Hf", 0.7987, 0.7091, 0.283], ["N", 0.5467, 0.619, 0.1339], ["O", 0.1491, 0.1799, 0.9092], ["Mg", 0.286, 0.9923, 0.1292], ["Mg", 0.4198, 0.9919, 0.6921], ["Mg", 0.9921, 0.1467, 0.2106], ["O", 0.9757, 0.1134, 0.661], ["Mg", 0.4758, 0.2639, 0.9883], ["Mg", 0.6446, 0.4249, 0.714], ["O", 0.287, 0.5671, 0.1365], ["O", 0.8361, 0.7921, 0.7729], ["O", 0.6215, 0.7157, 0.8861], ["Mg", 0.4673, 0.0759, 0.4681], ["O", 0.3901, 0.2436, 0.4231], ["Hf", 0.384, 0.2032, 0.2416], ["O", 0.788, 0.6839, 0.1016], ["Hf", 0.9015, 0.9529, 0.7214], ["O", 0.1227, 0.1981, 0.4722], ["N", 0.2444, 0.818, 0.1959], ["Mg", 0.0105, 0.5661, 0.4323], ["O", 0.4886, 0.6353, 0.6709], ["Mg", 0.7625, 0.0323, 0.3303], ["Mg", 0.5435, 0.6385, 0.3184], ["O", 0.6547, 0.0954, 0.2088], ["O", 0.2433, 0.2961, 0.6679], ["O", 0.6447, 0.0629, 0.453], ["O", 0.4977, 0.3873, 0.6194], ["Mg", 0.2011, 0.2287, 0.0679], ["Mg", 0.0706, 0.8207, 0.2728], ["Mg", 0.2121, 0.9115, 0.6001], ["O", 0.0185, 0.3198, 0.2339], ["O", 0.744, 0.3515, 0.1106], ["Mg", 0.6623, 0.2675, 0.2426], ["Mg", 0.6459, 0.6687, 0.591], ["Mg", 0.9911, 0.7975, 0.5232], ["N", 0.7258, 0.272, 0.7041], ["Mg", 0.6344, 0.1376, 0.7712], ["Mg", 0.8949, 0.2551, 0.7359], ["Mg", 0.2926, 0.0856, 0.8906], ["O", 0.7164, 0.9331, 0.9889], ["Mg", 0.7575, 0.4726, 0.4243], ["Mg", 0.6513, 0.7783, 0.0494], ["O", 0.259, 0.5126, 0.7922], ["Mg", 0.2933, 0.5623, 0.3842], ["Mg", 0.5371, 0.5663, 0.948], ["Mg", 0.2088, 0.6639, 0.5834], ["O", 0.2349, 0.9438, 0.9704], ["O", 0.3119, 0.7137, 0.46], ["Mg", 0.9845, 0.0471, 0.4906], ["O", 0.3772, 0.6795, 0.9407], ["Mg", 0.6945, 0.9473, 0.5656], ["O", 0.9529, 0.7231, 0.3645], ["Mg", 0.946, 0.6608, 0.0238], ["O", 0.4994, 0.9346, 0.8292], ["O", 0.6698, 0.4756, 0.8874], ["O", 0.4414, 0.4303, 0.9929], ["O", 0.2446, 0.0289, 0.725], ["Mg", 0.1466, 0.8186, 0.043], ["O", 0.1598, 0.1073, 0.1932], ["Mg", 0.6767, 0.8673, 0.8125], ["O", 0.6213, 0.168, 0.9476], ["Hf", 0.3989, 0.7299, 0.1212], ["O", 0.0107, 0.3836, 0.732], ["O", 0.1048, 0.744, 0.8959], ["O", 0.7479, 0.5527, 0.6563], ["Mg", 0.556, 0.9399, 0.2448], ["Hf", 0.1433, 0.4574, 0.1727], ["O", 0.8683, 0.9229, 0.5371], ["Mg", 0.245, 0.6838, 0.8284], ["Mg", 0.2499, 0.3157, 0.4964], ["O", 0.9039, 0.0822, 0.0857], ["O", 0.9918, 0.8113, 0.1151], ["Mg", 0.7018, 0.5245, 0.1176], ["O", 0.6606, 0.3307, 0.409], ["O", 0.3656, 0.1405, 0.0672], ["O", 0.0575, 0.8655, 0.6774], ["O", 0.9766, 0.9781, 0.8805], ["N", 0.0394, 0.6239, 0.6043], ["O", 0.9199, 0.5813, 0.8689], ["O", 0.7345, 0.0064, 0.7271], ["O", 0.3856, 0.2264, 0.8474], ["O", 0.5088, 0.3039, 0.1873], ["O", 0.4656, 0.7877, 0.2981], ["Mg", 0.9821, 0.2863, 0.4052], ["Mg", 0.8912, 0.9209, 0.0247], ["O", 0.2603, 0.491, 0.5396], ["Mg", 0.1881, 0.0808, 0.3612], ["Mg", 0.2347, 0.3188, 0.8431], ["Mg", 0.7586, 0.6187, 0.8255], ["Mg", 0.4151, 0.2537, 0.6854], ["O", 0.5106, 0.125, 0.6363], ["O", 0.8994, 0.2778, 0.9127], ["Mg", 0.5436, 0.0005, 0.978], ["Mg", 0.299, 0.5109, 0.9675], ["Mg", 0.472, 0.7586, 0.8067], ["O", 0.2664, 0.3281, 0.2066], ["O", 0.4959, 0.878, 0.0875], ["O", 0.7203, 0.8654, 0.2756], ["O", 0.3769, 0.9353, 0.5307], ["Mg", 0.7371, 0.0987, 0.0602], ["O", 0.1719, 0.3937, 0.9926], ["Mg", 0.14, 0.1611, 0.6664], ["Mg", 0.4363, 0.4627, 0.168], ["Mg", 0.9954, 0.4275, 0.9093], ["Mg", 0.9088, 0.4944, 0.6425], ["O", 0.9073, 0.1287, 0.3602], ["O", 0.6848, 0.6452, 0.4169], ["Mg", 0.4316, 0.7725, 0.5762], ["N", 0.1313, 0.9208, 0.4267], ["Mg", 0.4999, 0.3798, 0.4452], ["O", 0.1364, 0.5324, 0.3278], ["Mg", 0.7349, 0.3219, 0.9326], ["Mg", 0.1365, 0.9166, 0.8303], ["Mg", 0.9887, 0.1375, 0.9442], ["Hf", 0.3132, 0.8638, 0.3584], ["N", 0.3786, 0.0287, 0.3028], ["O", 0.2938, 0.7753, 0.6956], ["O", 0.803, 0.5247, 0.266], ["O", 0.9974, 0.5116, 0.0886], ["O", 0.445, 0.5033, 0.3434], ["Mg", 0.8901, 0.4089, 0.1728], ["O", 0.9165, 0.4284, 0.4759], ["Mg", 0.1445, 0.4585, 0.6676], ["O", 0.5929, 0.8278, 0.6217], ["Mg", 0.3859, 0.5045, 0.664], ["Mg", 0.6669, 0.2161, 0.5448], ["Mg", 0.9912, 0.7046, 0.7663]]}, "structure_after_r2scan": {"lattice_angstrom": [[11.553, -0.138, -0.014], [-0.138, 11.437, -0.151], [-0.014, -0.151, 11.273]], "sites_fractional": [["Hf", 0.798, 0.7054, 0.2763], ["N", 0.5486, 0.6203, 0.1324], ["O", 0.1517, 0.1814, 0.8993], ["Mg", 0.2876, 0.9928, 0.1311], ["Mg", 0.4191, 0.9946, 0.6945], ["Mg", 0.994, 0.1456, 0.2145], ["O", 0.9798, 0.1145, 0.6692], ["Mg", 0.4797, 0.264, 0.9917], ["Mg", 0.6449, 0.425, 0.7175], ["O", 0.291, 0.5658, 0.1474], ["O", 0.8358, 0.7914, 0.774], ["O", 0.6189, 0.7168, 0.8846], ["Mg", 0.4678, 0.074, 0.4669], ["O", 0.3896, 0.2462, 0.4297], ["Hf", 0.3805, 0.2081, 0.2456], ["O", 0.7904, 0.6815, 0.0911], ["Hf", 0.9021, 0.9518, 0.7221], ["O", 0.1163, 0.2002, 0.4592], ["N", 0.246, 0.816, 0.1936], ["Mg", 0.0045, 0.5672, 0.431], ["O", 0.4846, 0.638, 0.6721], ["Mg", 0.7625, 0.0325, 0.3249], ["Mg", 0.5457, 0.6422, 0.318], ["O", 0.654, 0.0947, 0.2053], ["O", 0.2438, 0.2935, 0.6725], ["O", 0.6441, 0.0584, 0.4495], ["O", 0.4976, 0.3908, 0.6266], ["Mg", 0.1996, 0.227, 0.07], ["Mg", 0.072, 0.8163, 0.2729], ["Mg", 0.2115, 0.9113, 0.6009], ["O", 0.0158, 0.3206, 0.2301], ["O", 0.743, 0.3399, 0.1052], ["Mg", 0.6579, 0.2671, 0.2403], ["Mg", 0.6445, 0.6668, 0.5927], ["Mg", 0.9941, 0.8026, 0.5185], ["N", 0.7243, 0.2732, 0.711], ["Mg", 0.6323, 0.1335, 0.7702], ["Mg", 0.8934, 0.254, 0.7336], ["Mg", 0.2978, 0.0856, 0.8965], ["O", 0.7191, 0.9344, 0.9874], ["Mg", 0.7542, 0.4736, 0.4177], ["Mg", 0.6538, 0.7802, 0.0529], ["O", 0.2579, 0.5112, 0.796], ["Mg", 0.2946, 0.5578, 0.3787], ["Mg", 0.5332, 0.5685, 0.9463], ["Mg", 0.2061, 0.6607, 0.5772], ["O", 0.2352, 0.9451, 0.971], ["O", 0.3099, 0.712, 0.4558], ["Mg", 0.9879, 0.0571, 0.4941], ["O", 0.3746, 0.6807, 0.9428], ["Mg", 0.6984, 0.9446, 0.5604], ["O", 0.9498, 0.7213, 0.3607], ["Mg", 0.9495, 0.6597, 0.0198], ["O", 0.5029, 0.9361, 0.8276], ["O", 0.6728, 0.4789, 0.9027], ["O", 0.4343, 0.4298, 0.9866], ["O", 0.2476, 0.0264, 0.7298], ["Mg", 0.1467, 0.8204, 0.0433], ["O", 0.1566, 0.1037, 0.191], ["Mg", 0.6772, 0.8671, 0.8095], ["O", 0.6212, 0.1655, 0.9474], ["Hf", 0.4005, 0.7317, 0.125], ["O", 0.007, 0.3834, 0.7274], ["O", 0.1046, 0.7414, 0.8952], ["O", 0.7443, 0.5531, 0.6597], ["Mg", 0.5561, 0.9423, 0.2475], ["Hf", 0.1398, 0.4549, 0.1755], ["O", 0.8722, 0.9253, 0.5355], ["Mg", 0.2434, 0.6829, 0.8272], ["Mg", 0.2449, 0.3097, 0.499], ["O", 0.9048, 0.0845, 0.0865], ["O", 0.9927, 0.813, 0.1149], ["Mg", 0.7008, 0.5191, 0.0988], ["O", 0.6559, 0.3298, 0.4106], ["O", 0.359, 0.1453, 0.0675], ["O", 0.0564, 0.8664, 0.6777], ["O", 0.9804, 0.9769, 0.8831], ["N", 0.0384, 0.6239, 0.6025], ["O", 0.9197, 0.5787, 0.8617], ["O", 0.7379, 0.0073, 0.7262], ["O", 0.3927, 0.2216, 0.8458], ["O", 0.5064, 0.3053, 0.1845], ["O", 0.4657, 0.7902, 0.3015], ["Mg", 0.9793, 0.2901, 0.4041], ["Mg", 0.891, 0.921, 0.0263], ["O", 0.2593, 0.4871, 0.5389], ["Mg", 0.1871, 0.0776, 0.3598], ["Mg", 0.2552, 0.326, 0.8502], ["Mg", 0.7595, 0.6236, 0.8302], ["Mg", 0.4154, 0.2525, 0.6816], ["O", 0.512, 0.1258, 0.634], ["O", 0.9024, 0.2766, 0.9133], ["Mg", 0.5531, 0.9985, 0.9804], ["Mg", 0.2969, 0.5179, 0.975], ["Mg", 0.4703, 0.7606, 0.8103], ["O", 0.2618, 0.3284, 0.2153], ["O", 0.4979, 0.8786, 0.0875], ["O", 0.7199, 0.8612, 0.2672], ["O", 0.3778, 0.9338, 0.5322], ["Mg", 0.7422, 0.1081, 0.0589], ["O", 0.1754, 0.392, 0.9967], ["Mg", 0.1402, 0.1607, 0.7122], ["Mg", 0.4386, 0.4655, 0.168], ["Mg", 0.9971, 0.4279, 0.9059], ["Mg", 0.9061, 0.4968, 0.6457], ["O", 0.9035, 0.1301, 0.3621], ["O", 0.6876, 0.644, 0.4154], ["Mg", 0.4312, 0.7715, 0.5748], ["N", 0.1326, 0.918, 0.4271], ["Mg", 0.4995, 0.3835, 0.4502], ["O", 0.1328, 0.5377, 0.3297], ["Mg", 0.7368, 0.3176, 0.9222], ["Mg", 0.1372, 0.9142, 0.8312], ["Mg", 0.9901, 0.1388, 0.9445], ["Hf", 0.3119, 0.8638, 0.3599], ["N", 0.3766, 0.0321, 0.3021], ["O", 0.2912, 0.7743, 0.6947], ["O", 0.7984, 0.5224, 0.2559], ["O", 0.9992, 0.5106, 0.0846], ["O", 0.4492, 0.5049, 0.3473], ["Mg", 0.8879, 0.4054, 0.1653], ["O", 0.9085, 0.4298, 0.4724], ["Mg", 0.1434, 0.4549, 0.6688], ["O", 0.5958, 0.8264, 0.6173], ["Mg", 0.3834, 0.5051, 0.6655], ["Mg", 0.6665, 0.2153, 0.545], ["Mg", 0.9909, 0.706, 0.7626]]}, "run_times": ["r²SCAN and HSE06 on the channel's crystal in our DFT code (4 atoms): 11 s on 16 vCPUs (Intel Xeon).", "melt, quench and vibrations of the glass with PET-MAD, 6 runs (127 atoms): 2,554 to 3,021 s each on 4 vCPUs (AMD EPYC).", "r²SCAN relaxation of the glass in our DFT code, 6 runs (127 atoms): 106 to 870 s each on 16 vCPUs (AMD EPYC).", "levels of the glass in our DFT code, once with HSE06 and twice with dielectric-dependent PBE0, 6 runs (127 atoms): 362 to 662 s each on 16 vCPUs (AMD EPYC).", "melt and quench of the insulator on the channel with PET-MAD, 10 runs (314 atoms): 1,157 to 3,369 s each on 16 vCPUs (AMD EPYC, Intel Xeon).", "r²SCAN relaxation of the stack in our DFT code, 10 runs (404 atoms): 398 to 918 s each on 16 vCPUs (AMD EPYC, Intel Xeon)."]}